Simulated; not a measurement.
{"formula": "LaCo6Si4", "space_group": "P-6m2", "property": "surface energy and work function", "of": {"face": "(1 0 -1 0)", "terminations": ["half a plane of La, with Co at 0.40 Å beneath it as cut", "half a plane of La, with 2 Co at 1.20 Å beneath it as cut"]}, "method": {"name": "r²SCAN on a slab", "program": "dft", "known_error": "In our r²SCAN tests on four faces of Fe and Ni, work functions were 0.25 to 1.0 eV too low, and Fe's mean surface energy matched measurement; other magnets' are untested."}, "notes": ["The slab was started in the crystal's magnetic order, and no other was tried at the face.", "The surface stress is rough: in our test on one face of a metal, it went from 0.8 to 1.9 N/m with the mesh and the thickness.", "The moments are sizes, for each element's outermost atoms, however deep those lie. Each is within a sphere whose radius is about 0.4 of its atom's shortest bond, so a change in that bond at the face changes the value by that alone.", "The cut leaves half of one plane on each side, and a face that ends in a whole plane can have very different values.", "The cut breaks 24.8 La–Co (3.01 to 3.34 Å), 16.5 Co–Co (2.72 to 2.73 Å), 12.4 Co–Si (2.31 to 2.37 Å), 12.4 La–Si (2.97 Å) and 4.1 La–La (3.66 Å) bonds per nm², for the two new faces together.", "The slab's two sides differ, so its energy and stress are their means, and any pair of numbers is in the order of the terminations.", "The slab is bare and stoichiometric. A learned potential (PET-OMat) chose its cut and starting positions, from which r²SCAN relaxed it, with its middle held. A reconstruction may have been missed, and no other thickness was tried.", "The remaining notes are on the crystal's structure and ground state.", "r²SCAN puts the magnetic metals Cr, Fe and Co too low in energy beside many of their compounds, so one that has been made can seem unstable, most of all where that element is among its competing phases.", "r²SCAN can give a metal moments that are too large, or that the real one lacks, and can choose the wrong order."], "structure": {"cell": {"a": 6.623, "c": 3.657}, "sites": [["La", "1a", 0, 0, 0], ["Co", "3j", 0.5347, 0.4653, 0], ["Co", "3k", 0.2081, 0.7919, 0.5], ["Si", "1c", "1/3", "2/3", 0], ["Si", "3k", 0.796, 0.204, 0.5]], "relaxed_in": "r²SCAN", "starting_structure": "a calculated one from the Alexandria database", "slab": {"atoms": 44, "thickness_A": 11.5, "surface_cell": {"a": 7.31, "b": 7.56, "gamma": 61.1}}}, "values": {"mean_surface_energy_J_per_m2": 2.02, "work_function_eV": [2.85, 2.51], "mean_tensile_surface_stress_averaged_over_directions_N_per_m": 1.6, "outer_atoms_move_out_from_slab_middle_A": [{"La": 0.03}, {"La": -0.13}], "moment_within_spheres_of_topmost_atoms_μB": [{"Co": 1.27}, {"Co": 1.38}], "their_moment_within_spheres_in_the_crystal_μB": [{"Co": 0.0}, {"Co": 0.86}]}, "ground_state": {"method": "r²SCAN", "program": "dft", "energy_above_hull_meV_per_atom": 44, "magnetic_order": "antiferromagnetic"}, "notes_on_the_results": {"notes": ["Another cut of this face gives 2.02 J/m², as the mean of its two sides."]}, "run_times": {"this_property": ["The learned potential PET-OMat, first guess at the structure, which DFT may not use (22 atoms): 7 s on 4 vCPUs (AMD EPYC).", "The learned potential PET-OMat, screening and relaxations of candidate slabs, 4 runs: from 32 s (at most 96 atoms, 1 face) to 2.4 min (at most 96 atoms, 7 faces) on 16 vCPUs, summing to 6.4 min.", "r²SCAN relaxation in a fixed cell, 4 runs (spin-polarised, cell with vacuum): from 6.1 min (44 atoms, 25 k-points, 7 steps) to 42 min (110 atoms, 12 k-points, 9 steps) on 16 vCPUs (Intel Xeon), summing to 75 min.", "r²SCAN single point (110 atoms, 30 k-points, spin-polarised, cell with vacuum): 16 min on 32 vCPUs (Intel Xeon).", "r²SCAN single point, 6 runs (spin-polarised): from 3.3 min (22 atoms, 768 k-points) to 15 min (22 atoms, 870 k-points) on 16 vCPUs (Intel Xeon), summing to 49 min.", "Together these used 43 vCPU-hours.", "These runs were for 4 cuts of its faces together."]}}